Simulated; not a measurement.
{"formula": "Be2Ge2AsP3", "space_group": "C2", "property": "point defect", "of": {"defect": "Li on Be's site"}, "method": {"name": "r²SCAN supercell at one k-point, searched from several starting structures in PBEsol, corrected for its size, and set against HSE06's band edges", "program": "VASP 6.6.1, with our DFT code for the band edges and the permittivity, and pydefect 0.10.1 for the correction", "known_error": "Twenty-four acceptors' levels were 0.26 eV from measured ones on average, and mostly too deep; formation energies were 0.5 eV off for Schottky and Frenkel pairs, nearly all in halides, and a like calculation of neutral oxygen vacancies was 0.8 eV off."}, "notes": ["Charges from +1 to −1 were calculated, in a supercell of 48 atoms whose images lie 9.8 Å apart. There, at one mean-value k-point, away from Γ, VASP relaxed eight defect structures with PBEsol, and then, with r²SCAN, the best at each charge that the defect held. A relaxation stops, often at its first step in the second functional, once it is predicted to gain under 4 meV more in the first or 8 meV in the second, and that gain is counted. One that runs out of steps may have up to 50 meV left. The size correction (after Kumagai and Oba) uses a static permittivity of 11.0 to 11.3 by axis.", "Only the nearest neighbours are listed, so longer bonds may be left out."], "values": {"host_band_gap_eV": 1.48, "stable_charges": [0, -1], "transition_levels": [{"charges": "0/-1", "above_valence_band_eV": 0.04, "below_conduction_band_eV": 1.45, "kind": "shallow acceptor"}], "formation_energy_with_fermi_level_at_valence_band_top_eV": {"0": 1.77, "-1": 1.8}, "formation_energy_with_fermi_level_in_mid_gap_eV": 1.06, "growth_for_these_energies": {"favours_the_defect": "most", "chemical_potentials_from_elements_at_0_K_eV": {"Li": -1.11, "Be": -0.79}, "in_equilibrium_with": ["solid BeGeAs₂ from the Materials Project", "solid GeAs₂ from the Materials Project", "solid GeAs from the Materials Project", "solid Li₅GeAs₃ from our own calculations"]}}, "structure": {"cell": {"a": 11.739, "b": 5.235, "c": 5.241, "beta": 116.47}, "sites": [["Be", "4c", 0.1283, 0, 0.87], ["Ge", "4c", 0.1265, 0.513, 0.3815], ["As", "2a", 0, 0.2265, 0], ["P", "2b", 0, 0.7838, 0.5], ["P", "4c", 0.2499, 0.2571, 0.7739]], "relaxed_in": "r²SCAN", "starting_structure": "a calculated one from the Open Quantum Materials Database"}, "ground_state": {"method": "r²SCAN", "program": "our DFT code", "energy_above_hull_meV_per_atom": 4, "magnetic_order": "none"}, "notes_on_the_results": {"notes": ["Aligned by the mean electrostatic potential, HSE06's valence-band top lies 0.26 eV below r²SCAN's, and its conduction-band bottom 0.17 eV above r²SCAN's, whose gap is 1.04 eV with the supercell's settings. Unless it is said below, a deep level stays put while those edges move, so its depth changes by that edge's shift.", "The level (0/−1) is shallow: no deeper state of its hole was found by a search that began in PBEsol, and a hydrogen-like model with a calculated band mass of 0.32 free-electron masses binds it by roughly 0.036 eV.", "At a charge of −1, it has 3 P at 2.31 Å and 1 As at 2.36 Å, where Be had 3 P at 2.18 Å and 1 As at 2.25 Å.", "These energies put the crystal 4 meV per atom above its competing phases of other formulas, which is within the functional's error, so it is taken as level with them, which narrows the chemical potentials' range or fixes them.", "The remaining notes are on the crystal's structure and ground state.", "At its size, the gap in r²SCAN is typically 20 to 40% too narrow, by our tests, and can be under half the real one."]}, "run_times": {"this_property": ["Our DFT code, r²SCAN single point, 2 runs (8 atoms): 6 s (72 k-points) and 11 s (245 k-points) on 4 vCPUs (AMD EPYC).", "Our DFT code, HSE06 single point with band energies (8 atoms, 5×5×5 k-mesh, bands at 3 k-points): 60 s on 16 vCPUs (AMD EPYC).", "Our DFT code, r²SCAN single point with band energies (8 atoms, 128 k-points, bands at 4 k-points): 6 s on 4 vCPUs (AMD EPYC 9R45).", "Our DFT code, r²SCAN DFPT Γ-point phonons, permittivity and Born charges with their ground state (8 atoms, 147 k-points, 9×9×9 k-mesh for the density and further k-points of its own for the field's response): 51 s on 16 vCPUs (AMD EPYC).", "pydefect, finite-size charge corrections, 7 runs: 2 to 3 s each on 4 vCPUs, summing to 15 s.", "Its runs, timed or not, include those on the perfect crystal, and any on an element, but not those behind its hull of competing phases."]}}